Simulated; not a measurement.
{"formula": "Tl2Cd2(SO4)3", "space_group": "P2_13", "property": "the elastic constants, and the bulk, shear and Young's moduli", "method": {"name": "small strains, starting from the crystal as relaxed in revPBE", "program": "our DFT code", "run_in": "revPBE", "as_run": ["Our DFT code strained the relaxed crystal, in revPBE."], "in_general": "The cell is strained slightly along each independent direction, its atoms are relaxed, and the elastic constants are read from the stresses, in the ground state's own method and magnetic order. The moduli are Hill's means for a dense polycrystal at 0 K. They say how a perfect crystal gives at first, and nothing of when it yields or breaks. Our DFT code, VASP or ABINIT gives the forces and stresses, and our own scripts fit the constants to them. Outside our DFT code they also relax the atoms, and they correct VASP's stress for its cutoff."}, "notes": ["Our DFT code strained the relaxed crystal, in revPBE."], "caution": "Some of these results are doubtful; see the notes after them.", "structure": {"cell": {"a": 10.774}, "sites": [["Tl", "4a", 0.0545, 0.0545, 0.0545], ["Tl", "4a", 0.8162, 0.8162, 0.8162], ["Cd", "4a", 0.3308, 0.3308, 0.3308], ["Cd", "4a", 0.5871, 0.5871, 0.5871], ["S", "12b", 0.0153, 0.2246, 0.3752], ["O", "12b", -0.0122, 0.5938, 0.1758], ["O", "12b", 0.0136, 0.0673, 0.735], ["O", "12b", 0.0319, 0.8113, 0.2221], ["O", "12b", 0.0867, 0.8547, 0.7582]], "relaxed_in": "revPBE", "starting_structure": "a measured one from the Crystallography Open Database"}, "values": {"bulk_modulus_in_GPa": null, "shear_modulus_in_GPa": null, "Young's_modulus_in_GPa": null}, "notes_on_the_results": {"notes": ["Stiffness: a strain of about 1% moves atoms by up to 0.39 Å, too far for the stresses to be taken as linear in it, so there are no reliable elastic constants. The crystal is very soft along that motion, or unstable. Atoms of the site O3 move furthest, one of them roughly along [20−1], under the strain ε₂ = −1%, ε₅ = +1.5%.", "A linear fit to the stresses all the same gives, in GPa, C₁₁ = 44.6, C₁₂ = 30.6, C₄₄ = 13.8 (atoms relaxed under strains of about 1%). Hill's mean of those gives a bulk modulus of 35.3 GPa and a shear modulus of 10.5 GPa. These numbers may be far off, and don't count as results."]}, "run_times": {"this_calculation": ["Our DFT code, revPBE relaxation in a fixed cell for the elastic constants (76 atoms, 3×3×3 k-mesh, 27 steps): 19 min on 16 vCPUs (AMD EPYC).", "Our DFT code, revPBE relaxation in a fixed cell for the elastic constants, unconverged (76 atoms, 3×3×3 k-mesh, 30 steps): 22 min on 16 vCPUs (AMD EPYC).", "Our DFT code, revPBE single point for the elastic constants (76 atoms, 3×3×3 k-mesh): 33 s on 16 vCPUs (AMD EPYC).", "Together these used 11 vCPU-hours."]}}